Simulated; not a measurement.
{"formula": "C13H19AlCl2N2", "space_group": "C2/c", "property": "orbital make-up of the electronic states", "method": {"name": "r²SCAN+rVV10, with Löwdin's projections of the states", "program": "our DFT code", "known_error": "In our tests on 61 crystals, our DFT code and VASP agreed within 0.05 eV on a centre and 1 point on a share nine times in ten, but another choice of orbitals often changes a share by 10 to 60% of itself, and typically moves a centre by 0.1 eV, or by 0.3 for an early metal's d and 0.7 for a metal's p."}, "notes": ["Our DFT code projects the states on free atoms' orbitals, made orthogonal by Löwdin's method, and our own script averages over energy, so counts and shares are approximate.", "A shell's centre is the mean energy of the middle 80% of its filled states, over all its element's atoms, and its marks are the means around their 10% and 90% points. Its count includes its share of the bonds, so a formally empty shell has one too.", "What a shell has below the lowest energy that is counted, as in the 2s bands of N, O and F, is left out, so its count can be short.", "Energies are from the valence-band top, and states are counted down to −12 eV. A shell may have gaps between its marks, so its centre is a mean and needn't be a level. Weight in a distant band can pull a mark far out, and the centre too.", "The shares of the highest filled and the lowest empty state are means over any states that are degenerate with them. Those within 0.3 eV can differ, since a flatter band nearby can outweigh that state.", "The rest of the states lies in shells that aren't named, such as most elements' outer s, or in no orbital, as between the atoms.", "The remaining notes are on the crystal's structure and ground state.", "In a crystal of molecules, the gap in r²SCAN+rVV10 was typically 35 to 45% narrower than by G₀W₀ in our tests."], "structure": {"cell": {"a": 13.049, "b": 10.959, "c": 11.649, "beta": 113.5}, "sites": [["N", "8f", 0.067, 0.0102, 0.2148], ["H", "4e", 0, 0.5656, 0.25], ["H", "8f", 0.0425, 0.4532, 0.4475], ["H", "8f", 0.0398, 0.2275, 0.4476], ["H", "8f", 0.1209, 0.0351, 0.5226], ["H", "8f", 0.1485, 0.146, 0.1577], ["H", "8f", 0.1621, 0.3983, 0.6835], ["H", "8f", 0.2133, 0.1209, 0.6526], ["H", "8f", 0.2149, 0.4762, 0.1276], ["H", "8f", 0.2436, 0.1268, 0.3896], ["H", "8f", 0.2638, 0.0051, 0.0957], ["Al", "4e", 0, 0.8705, 0.25], ["C", "4e", 0, 0.0793, 0.25], ["C", "4e", 0, 0.2136, 0.25], ["C", "4e", 0, 0.4669, 0.25], ["C", "8f", 0.0225, 0.2771, 0.3614], ["C", "8f", 0.0232, 0.4037, 0.3609], ["C", "8f", 0.1665, 0.0554, 0.2004], ["C", "8f", 0.1926, 0.0292, 0.6124], ["C", "8f", 0.2358, 0.4342, 0.6724], ["Cl", "8f", 0.1011, 0.2392, 0.9038]], "relaxed_in": "r²SCAN+rVV10", "starting_structure": "a measured one from the Crystallography Open Database"}, "values": {"filled_shells": {"N 2p": {"electrons_per_atom": 3.8, "centre_eV": -3.91, "lower_mark_eV": -8.9, "upper_mark_eV": 0.0}, "H 1s": {"electrons_per_atom": 0.7, "centre_eV": -4.7, "lower_mark_eV": -8.9, "upper_mark_eV": -2.6}, "Al 3p": {"electrons_per_atom": 0.8, "centre_eV": -3.41, "lower_mark_eV": -5.9, "upper_mark_eV": -2.4}, "C 2p": {"electrons_per_atom": 2.9, "centre_eV": -4.54, "lower_mark_eV": -8.6, "upper_mark_eV": -1.5}, "Cl 3p": {"electrons_per_atom": 5.5, "centre_eV": -2.55, "lower_mark_eV": -4.4, "upper_mark_eV": -1.8}}, "shares_within_0.3_eV_of_the_valence_band_top_percent": {"N 2p": 77, "C 2p": 13, "H 1s": 4, "Cl 3p": 2, "the rest": 4}, "shares_within_0.3_eV_of_the_conduction_band_bottom_percent": {"C 2p": 73, "N 2p": 15, "Al 3p": 3, "H 1s": 1, "Cl 3p": 1, "the rest": 6}, "shares_of_the_highest_filled_state_percent": {"N 2p": 76, "C 2p": 14, "H 1s": 4, "Cl 3p": 2, "the rest": 3}, "shares_of_the_lowest_empty_state_percent": {"C 2p": 74, "N 2p": 15, "Al 3p": 3, "H 1s": 1, "Cl 3p": 1, "the rest": 6}}, "ground_state": {"method": "r²SCAN+rVV10", "program": "our DFT code", "energy_above_hull_meV_per_atom": 137, "magnetic_order": "none"}, "notes_on_the_results": {"notes": ["The remaining notes are on the crystal's structure and ground state.", "Its volume ends 6% smaller than in the measured structure from which it began. The calculation leaves out thermal and zero-point expansion."]}, "run_times": {"this_property": ["Our DFT code, r²SCAN+rVV10 single point with density of states (74 atoms, 3×3×3 k-mesh, 294-point k-mesh for the density of states): 2.3 min on 16 vCPUs (Intel Xeon)."]}}